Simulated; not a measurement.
{"formula": "Ba6Bi3Sb", "space_group": "P2_1/c", "property": "Mössbauer parameters", "of": {"nucleus": "121Sb"}, "method": {"name": "r²SCAN+rVV10", "program": "dft", "known_error": "In our tests its isomer shifts missed 16 measured ones by 0.5 mm/s on average, and its quadrupole couplings missed 83 measured ones of various elements, three of them Sb's, by 10% in the median."}, "notes": ["The parameters are for atoms at rest. Velocities are for the γ ray of 37.13 keV. The coupling is eQVzz, for the ground level's tabulated quadrupole moment Q of −543 mb (Stone, IAEA, INDC(NDS)-0833, 2021).", "The isomer shift is against InSb, from the density at the nucleus by a straight line that is fitted to the measured shifts of 16 sites. In our tests that line put InSb itself at +0.47 mm/s, and not at zero. How well it ranks similar crystals hasn't been tested.", "Spin–orbit coupling is left out, which can move the gradients at and beside Bi and Sb. In our tests it moved some heavy elements' by next to nothing, and Bi's in Bi₂Se₃ by over half.", "The remaining notes are on the crystal's structure and ground state.", "The ground state's two gaps alone don't show whether spin–orbit coupling has inverted the bands.", "Without spin–orbit coupling, the gap in r²SCAN+rVV10 of a compound of Pb, Bi or Po can be far wider than the real one, as it is in PbTe and Bi₂Te₃.", "With spin–orbit coupling a gap in r²SCAN+rVV10 is usually too narrow, unless the bands are inverted, so it needn't be nearer the real one than the gap without."], "values": {"sites": {"Sb": {"isomer_shift_mm_per_s": 1.01, "quadrupole_coupling_mm_per_s": -3.5, "Vzz_1e21_V_per_m2": 7.99, "asymmetry": 0.4, "Vzz_axis": "at 68° to its shortest bond (to Ba)"}}}, "structure": {"cell": {"a": 8.68, "b": 9.332, "c": 14.899, "beta": 125.49}, "sites": [["Ba", "4e", 0.1108, 0.1832, 0.4275], ["Ba", "4e", 0.2457, 0.6869, 0.4255], ["Ba", "4e", 0.4102, 0.0845, 0.2517], ["Bi", "2a", 0, 0, 0], ["Bi", "4e", 0.2209, 0.0826, 0.7493], ["Sb", "2d", 0.5, 0, 0.5]], "relaxed_in": "r²SCAN+rVV10", "starting_structure": "a calculated one from the Alexandria database"}, "ground_state": {"method": "r²SCAN+rVV10", "program": "dft", "energy_above_hull_meV_per_atom": 89, "magnetic_order": "none"}, "notes_on_the_results": {"notes": ["By Löwdin's projections, Sb's valence shell holds 1.52 s and 4.05 p electrons, of which the p orbital along the axis of Vzz holds 1.33 electrons, and the two across it 1.36 each on average. These counts move charge from anions to cations, so they compare only between sites with like neighbours, and to about 0.03 electron. In our tests an imbalance of under 0.2 electron followed the gradient poorly. In a few test crystals an s electron was worth about −19 mm/s of shift, and a p electron +1."]}, "run_times": {"this_property": ["r²SCAN+rVV10 single point with electric field gradients (20 atoms, 48 k-points): 23 s on 16 vCPUs (AMD EPYC).", "r²SCAN+rVV10 single point (20 atoms, 48 k-points): 38 s on 16 vCPUs (AMD EPYC).", "Together these used 16 vCPU-minutes."]}}